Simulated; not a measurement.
{"formula": "AgAlO2", "space_group": "Pna2_1", "property": "point defect", "of": {"defect": "Ti on Al's site"}, "method": {"name": "HSE06 supercell at one k-point, with the atoms held where r²SCAN left them after a search in PBEsol, and corrected for its size", "program": "VASP 6.6.1, with our DFT code for the band gap and the permittivities, and pydefect 0.10.1 for the correction", "known_error": "Twenty donors' levels were 0.13 eV from measured ones on average, but the eight deeper than 0.1 eV were 0.3 off and the worst 1.2."}, "notes": ["Charges from +1 to −1 were calculated, in a supercell of 64 atoms whose images lie 10.3 Å apart. There, at one mean-value k-point, away from Γ, VASP relaxed eight defect structures with PBEsol, and then, with r²SCAN, the best at each charge that the defect held. A relaxation stops, often at its first step in the second functional, once it is predicted to gain under 4 meV more in the first or 8 meV in the second, and that gain is counted. One that runs out of steps may have up to 50 meV left. The size correction (after Kumagai and Oba) uses a static permittivity of 7.6 to 9.8 by axis.", "Only the nearest neighbours are listed, so longer bonds may be left out.", "A shallow level's depth isn't the hybrid's own, since the model takes its mass and permittivity from the study in r²SCAN.", "The remaining notes are on the crystal's structure and ground state.", "A real form can lie above another if it is made at high pressure or temperature. DFT can also misrank two forms, as r²SCAN puts rutile above anatase, and hcp Co above bcc.", "r²SCAN puts Cu's and Ag's filled d levels too high, so such a compound's gap is typically 0.8 to 1.5 eV too narrow, and can close."], "caution": "Some of these results are doubtful; see the notes after them.", "structure": {"cell": {"a": 5.395, "b": 6.97, "c": 5.417}, "sites": [["Ag", "4a", 0.053, 0.135, 0], ["Al", "4a", 0.0643, 0.6245, -0.0002], ["O", "4a", 0.0313, 0.5682, 0.3145], ["O", "4a", 0.1217, 0.1735, 0.4355]], "relaxed_in": "r²SCAN", "starting_structure": "a measured one from the Crystallography Open Database"}, "values": {"host_band_gap_eV": 2.39, "stable_charges": [1, 0], "transition_levels": [{"charges": "+1/0", "above_valence_band_eV": 2.32, "below_conduction_band_eV": 0.07, "kind": "shallow donor"}]}, "ground_state": {"method": "r²SCAN", "program": "our DFT code", "energy_above_hull_meV_per_atom": 83, "magnetic_order": "none"}, "notes_on_the_results": {"notes": ["VASP then ran HSE06 on two of the defect's structures and on the perfect cell, with the atoms held. Those are the states that were stable in r²SCAN or might become so, and the hybrid hasn't tested any other charge. The valence-band top is the perfect cell's highest level, moved by r²SCAN's step from its k-point to the true top, and the gap of 2.4 eV is HSE06's by our DFT code.", "As the Fermi level rises through the gap, the defect's charge goes from +1 to 0. (+1/0) is shallow: no deeper state of its electron was found, and a hydrogen-like model with a calculated band mass of 0.39 free-electron masses binds it by roughly 0.069 eV. No negative state was found to be stable in the gap.", "Counting from the valence-band top, the study from r²SCAN's energies, in the same gap, has (+1/0) shallow, about 0.069 eV from the conduction-band bottom by a hydrogen-like model.", "At a charge of +1, it has 4 O at 1.83 Å, where Al had 4 O at 1.76 Å.", "In HSE06 some of the charge is in a band at a charge of 0, so that state is left out.", "Where Ti has a partly filled d or f shell, its levels are less sure, since its structures and spins are r²SCAN's, and a hybrid too can misplace such a shell. At a charge of −1 the extra electrons spread widely from each of the search's usual starting structures that settled in PBEsol, whose conduction band lies too low. So four distorted starting structures were relaxed again at a k-point where that band lies 1.06 eV higher. None gave a settled structure with those electrons localised in the gap. A DX centre isn't ruled out.", "These further numbers aren't settled. A state at a charge of 0 isn't counted, since some of the charge is in a band. If it is counted, then by HSE06's own states, at +1 and 0, (+1/0) lies 0.12 eV inside the conduction band. The energy of so spread an electron depends on the cell. At its one k-point, the perfect crystal's lowest empty level lies 0.56 eV above the conduction-band bottom, and the electron gains up to 0.16 eV by exchange with itself.", "The remaining notes are on the crystal's structure and ground state.", "The crystal lies 83 meV per atom above another structure of this formula, a measured one (COD 1509232) in space group P6_3/mmc."]}, "run_times": {"this_property": ["Our DFT code, r²SCAN single point (16 atoms, 54 k-points): 9 s on 4 vCPUs (AMD EPYC).", "Our DFT code, HSE06 single point (16 atoms, 90 k-points): 58 s on 16 vCPUs (AMD EPYC).", "Our DFT code, r²SCAN single point with band energies (16 atoms, 108 k-points, bands at 4 k-points): 19 s on 4 vCPUs (AMD EPYC).", "Our DFT code, r²SCAN DFPT Γ-point phonons, permittivity and Born charges with their ground state (16 atoms, 96 k-points, further k-points of its own for the field's response): 84 s on 16 vCPUs (AMD EPYC).", "pydefect, finite-size charge corrections, 8 runs: 2 to 3 s each on 4 vCPUs (AMD EPYC), summing to 18 s.", "Its runs, timed or not, include those on the perfect crystal, and the semilocal search for the defect's structures."]}}